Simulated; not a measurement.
{"material": "amorphous Si₅₀C₃₆N₁₄ at 2.302 g/cm³", "nominal_atomic_percent": {"C": 36.0, "N": 14.0, "Si": 50.0}, "how_its_cells_were_made": "Learned potentials (NEPs) cooled 6 melts of about 100 atoms (starting temperature 3300 to 4000 K) at 29 to 560 K/ps, at the stated density. Of several coolings of each, the amorphous one of lowest energy was annealed by the learned potential PET-MAD. The amorphous ones were 6 from the NEP fitted to PBEsol. VASP, in r²SCAN+rVV10 without spin, then relaxed each glass's atoms at 0 K. Springs hindered gas molecules from forming while it was hot. The density is an input. So fast a quench leaves far more dangling bonds than a real film has, and the composition may really crystallise or unmix.", "cell": "Number 1 of 5. One cell's values scatter about the glass's.", "atoms_in_the_cell": {"C": 36, "N": 14, "Si": 50}, "structure": {"method": "A learned potential's quench, last relaxed in r²SCAN+rVV10 by our DFT code.", "cubic_cell_side_angstrom": 11.361, "positions_angstrom": {"C": [[5.98, 1.22, 10.38], [10.95, 2.46, 5.49], [5.67, 10.16, 8.47], [5.67, 4.28, 10.39], [8.56, 0.71, 0.68], [3.19, 6.18, 11.11], [3.27, 3.12, 0.91], [4.13, 3.44, 3.44], [2.38, 5.13, 8.39], [11.35, 7.66, 3.42], [1.21, 6.79, 5.98], [3.49, 0.93, 8.13], [6.85, 10.06, 11.23], [4.0, 5.6, 5.74], [4.35, 0.43, 1.7], [1.2, 1.73, 3.39], [9.21, 6.59, 6.75], [2.87, 6.81, 3.16], [3.16, 7.81, 8.24], [0.18, 2.18, 0.37], [7.06, 11.32, 3.12], [9.33, 2.21, 2.95], [3.02, 8.89, 1.29], [9.1, 3.39, 7.87], [11.31, 7.42, 8.65], [7.4, 9.75, 5.87], [2.71, 0.32, 1.65], [3.19, 4.06, 8.84], [6.03, 2.35, 7.73], [11.02, 4.51, 9.78], [7.93, 1.65, 5.63], [10.45, 10.74, 4.6], [8.23, 0.29, 8.59], [0.87, 1.98, 8.56], [1.7, 10.07, 10.3], [7.95, 8.51, 8.47]], "N": [[1.96, 9.9, 3.91], [4.85, 9.34, 3.87], [0.19, 9.71, 1.72], [5.75, 7.37, 9.99], [3.93, 0.6, 4.37], [1.61, 4.69, 4.14], [2.54, 2.6, 5.95], [6.43, 2.6, 1.53], [6.41, 7.28, 5.83], [8.54, 3.18, 10.97], [8.31, 5.82, 9.56], [1.2, 10.27, 7.6], [5.8, 5.44, 8.02], [6.86, 4.44, 5.82]], "Si": [[9.23, 2.95, 4.79], [7.68, 1.58, 2.27], [3.56, 9.54, 10.92], [8.61, 4.67, 6.32], [6.5, 5.84, 9.56], [0.74, 5.76, 9.19], [9.73, 2.23, 0.85], [1.75, 2.0, 1.47], [0.41, 2.91, 10.11], [7.4, 10.16, 7.74], [6.7, 2.91, 11.15], [2.52, 2.42, 7.73], [2.38, 0.23, 3.51], [0.23, 7.87, 1.67], [3.99, 2.28, 4.91], [1.43, 8.73, 8.82], [0.22, 9.49, 3.52], [7.62, 0.29, 10.41], [7.9, 1.94, 7.61], [0.8, 0.02, 9.1], [10.87, 1.18, 4.05], [2.89, 10.84, 7.36], [10.02, 0.05, 8.1], [1.67, 10.19, 0.93], [11.05, 7.41, 6.7], [5.16, 11.22, 0.07], [5.71, 5.71, 6.27], [9.17, 4.24, 9.64], [1.19, 6.47, 4.19], [10.84, 9.97, 6.41], [5.64, 8.84, 5.42], [3.37, 5.14, 4.05], [4.68, 2.45, 1.91], [5.11, 11.05, 3.33], [9.18, 7.1, 8.64], [7.75, 10.59, 1.4], [8.13, 11.17, 4.81], [6.53, 8.89, 9.72], [3.97, 7.44, 9.98], [1.24, 3.1, 4.77], [3.26, 8.74, 3.2], [5.2, 3.9, 8.57], [4.37, 9.15, 7.42], [2.6, 7.06, 1.25], [7.85, 7.92, 6.54], [5.25, 0.81, 8.64], [3.72, 4.41, 10.96], [10.64, 2.22, 7.35], [2.74, 6.32, 6.89], [6.25, 2.75, 5.86]]}}, "density": {"method": "It's an input.", "g_per_cm3": 2.3}, "pressure": {"method": "The static pressure at that density, in r²SCAN+rVV10 by our DFT code.", "known_error": "It was within 1.5 GPa of VASP's in 19 films. It depends on the quench, and isn't a prediction of a deposited film's stress.", "caution": "Some of these results are doubtful; see the notes after them.", "gpa": -12.6, "notes_on_the_results": {"caution": ["At this density the quenched network is strongly stretched, so the values below aren't those of a film that is free of stress."]}}, "thermal_conductivity": {"method": "Calculated by the harmonic theory of Allen and Feldman, in r²SCAN+rVV10 without spin, by our plane-wave PAW DFT code. That relaxed the cell's atoms again at its volume, to 0.003 eV/Å, and found its force constants by perturbation theory, at 500 eV and the k-point (¼, ¼, ¼). They were interpolated to 4×4×4 wavevectors. The long-ranged forces of the Born charges are left out in this cell, where the filled and empty levels at that k-point, which may be a defect's, lie within 0.5 eV, and the levels there are smeared by 0.05 eV. A mode's diffusivity sums its couplings to the others by the heat flux, and we gave that sum's delta function a Gaussian's standard deviation of 1.6 meV, which is four spacings of the lower half of the modes. The modes have Bose–Einstein statistics, and the structure is frozen at every temperature. Anharmonicity, the long free paths of sound waves, any electrons' heat and a film's interfaces are left out.", "known_error": "It failed its check, and can read far too low. For 17 films of silicon nitride, silicon and carbon at room temperature, it gave a median 0.7 of the measured value, and 0.4 to 1.0 for eight in ten. It told them apart no better than one constant does. Hydrogenated silicon came out at a third of the measured value, and a bulk diamond-like carbon at under a tenth. Three carbon films read 0.8 to 1.5 at room temperature, and 0.4 to 0.9 at 100 K.", "cautions": ["Some of these results are doubtful; see the notes after them."], "at_300_k_w_per_m_k": 0.939, "along_x_y_and_z_at_300_k_w_per_m_k": [0.908, 1.04, 0.868], "by_temperature_w_per_m_k": {"100 K": 0.404, "150 K": 0.618, "200 K": 0.768, "250 K": 0.869, "300 K": 0.939, "400 K": 1.02, "500 K": 1.07, "600 K": 1.1}, "notes_on_the_results": {"cautions": ["In this cell, halving or doubling the Gaussian changes the value at 100 K by 18%."]}}, "notes_on_the_results": {"remarks": ["At this density 1 of the 6 melts ended with a large hole, or with no network that runs through the cell in all three directions, and is left out.", "The cells that count have small voids, as 4% of their volume lies over 2.5 Å from any atom."]}, "run_times": ["r²SCAN+rVV10 relaxation, perturbation theory and Allen–Feldman sums in our DFT code (100 atoms): 578 s on 16 vCPUs (AMD EPYC)."]}